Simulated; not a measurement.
{"formula": "Sc6Zn2Al", "space_group": "Immm", "property": "electric field gradients and quadrupole couplings", "method": {"name": "r²SCAN", "program": "dft", "known_error": "In our tests on 74 crystals, 83 quadrupole couplings of various elements lay typically 10% from the measured ones, and within 25% four times in five, though small ones can be far off."}, "notes": ["The gradients are for atoms at rest. Vzz is the tensor's principal value of largest size. A coupling is the size of eQVzz/h, for the isotope's tabulated quadrupole moment Q (Stone, IAEA, INDC(NDS)-0833, 2021). A site's number counts its element's sites in the structure's order."], "structure": {"cell": {"a": 8.959, "b": 9.167, "c": 9.369}, "sites": [["Sc", "8l", 0, 0.2188, 0.1814], ["Sc", "8m", 0.2989, 0, 0.2438], ["Sc", "8n", 0.3183, 0.2711, 0], ["Zn", "4e", 0.1404, 0, 0], ["Zn", "4i", 0, 0, 0.3709], ["Al", "2b", 0, 0.5, 0.5], ["Al", "2d", 0.5, 0, 0.5]], "relaxed_in": "r²SCAN", "starting_structure": "a calculated one from the Alexandria database"}, "values": {"sites": {"Sc1": {"Vzz_1e21_V_per_m2": -0.86, "asymmetry": 0.54, "isotope": "45Sc", "quadrupole_coupling_size_MHz": 4.56, "highest_NQR_line_MHz": 0.947}, "Sc2": {"Vzz_1e21_V_per_m2": -2.21, "asymmetry": 0.51, "isotope": "45Sc", "quadrupole_coupling_size_MHz": 11.8, "highest_NQR_line_MHz": 2.45}, "Sc3": {"Vzz_1e21_V_per_m2": -2.9, "asymmetry": 0.64, "isotope": "45Sc", "quadrupole_coupling_size_MHz": 15.4, "highest_NQR_line_MHz": 3.16}, "Zn1": {"Vzz_1e21_V_per_m2": -5.99, "asymmetry": 0.24, "isotope": "67Zn", "quadrupole_coupling_size_MHz": 17.7, "highest_NQR_line_MHz": 5.24}, "Zn2": {"Vzz_1e21_V_per_m2": 5.65, "asymmetry": 0.51, "isotope": "67Zn", "quadrupole_coupling_size_MHz": 16.7, "highest_NQR_line_MHz": 4.78}, "Al1": {"Vzz_1e21_V_per_m2": 0.45, "asymmetry": 0.66, "Vzz_axis": "along c", "isotope": "27Al", "quadrupole_coupling_size_MHz": 1.59, "highest_NQR_line_MHz": 0.444}, "Al2": {"Vzz_1e21_V_per_m2": -1.78, "asymmetry": 0.5, "Vzz_axis": "along c", "isotope": "27Al", "quadrupole_coupling_size_MHz": 6.3, "highest_NQR_line_MHz": 1.81}}}, "ground_state": {"method": "r²SCAN", "program": "dft", "energy_above_hull_meV_per_atom": 58, "magnetic_order": "none"}, "notes_on_the_results": {"notes": ["By Löwdin's projections, Al1's p orbital along the axis of Vzz holds 0.98 electrons, and the two across it 1.02 each on average; Al2's p orbital along the axis of Vzz holds 1.10 electrons, and the two across it 1.04 each on average. These counts move charge from anions to cations, so they compare only between sites with like neighbours, and to about 0.03 electron. In our tests an imbalance of under 0.2 electron followed the gradient poorly.", "At Sc1, Sc2, Sc3, Zn1 and Zn2, a coarser mesh of k-points may change the gradient by up to a quarter, or by 0.04 × 10²¹ V/m² where it is small."]}, "run_times": {"this_property": ["r²SCAN single point with electric field gradients, 2 runs (18 atoms): 15 s (256 k-points) and 21 s (500 k-points) on 16 vCPUs (AMD EPYC).", "r²SCAN single point (18 atoms, 256 k-points): 17 s on 16 vCPUs (AMD EPYC).", "Together these used 14 vCPU-minutes."]}}